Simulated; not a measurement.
{"formula": "BiCuOSe", "space_group": "P4/nmm", "property": "relaxed structure and ground state", "method": {"name": "RPBE", "program": "dft", "in_general": "The crystal is relaxed with density functional theory in a plane-wave PAW code, using RPBE, a GGA functional, with spin. DFT starts from a learned potential's guess (PET-MAD or PET-OMat) where that lies near the starting structure, and from the starting structure too where the guess goes far. A few collinear magnetic orders are tried wherever a moment survives, and the relaxation keeps the starting symmetry unless such an order lowers it. All this is at 0 K, for perfectly ordered crystals, without zero-point energy, spin–orbit coupling, a Hubbard U or long-range dispersion forces.", "caveats": ["Spin–orbit coupling, which is left out, may narrow or close this gap. In our tests on 266 insulators with bismuth, pooled over methods from PBE and r²SCAN to hybrids and G₀W₀, it took 0.45 eV off the gap in the median, and up to 1.7."]}, "structure": {"origin_choice": 2, "cell": {"a": 3.99, "c": 9.242}, "sites": [["Bi", "2c", 0.25, 0.25, 0.3621], ["Cu", "2a", 0.75, 0.25, 0], ["O", "2b", 0.75, 0.25, 0.5], ["Se", "2c", 0.25, 0.25, 0.8277]], "relaxed_in": "RPBE", "starting_structure": "a calculated one from the Materials Project", "before_relaxation": {"space_group": "P4/nmm", "origin_choice": 2, "cell": {"a": 3.95, "c": 9.068}, "sites": [["Bi", "2c", 0.25, 0.25, 0.3602], ["Cu", "2a", 0.75, 0.25, 0], ["O", "2b", 0.75, 0.25, 0.5], ["Se", "2c", 0.25, 0.25, 0.8272]]}}, "values": {"volume_Å3_per_atom": 18.39, "density_g_per_cm3": 8.29, "formation_energy_eV_per_atom": -0.543, "band_gap_eV": 0.23, "least_direct_gap_eV": 0.26, "magnetic_order": "none"}, "notes_on_the_results": {"notes": ["Relaxed BiCuOSe: space group P4/nmm, 8 atoms in the primitive cell, 18.39 Å³ per atom, 8.29 g/cm³", "Neighbours: Bi has 4 O at 2.37 Å and 4 Se at 3.32 Å. Cu has 4 Se at 2.55 Å and 4 Cu at 2.82 Å [CuSe₄ tetrahedron, angles 103 to 113°]. O has 4 Bi at 2.37 Å. Se has 4 Cu at 2.55 Å and 4 Bi at 3.32 Å. The shortest Bi–Bi distance is 3.80 Å and Bi–Cu 3.90 Å.", "The strongest bonds, judged by their lengths, form layers, but the longer bonds between those, of which the shortest is Bi–Se at 3.32 Å, add up to enough for the network to count as three-dimensional.", "Formation energy: −0.543 eV per atom, from rhombohedral Bi (space group R-3m), fcc Cu (space group Fm-3m), O₂ molecules and trigonal Se (space group P3_121).", "Magnetism: no moments survive from a start with parallel spins.", "Band gap (RPBE): 0.23 eV, indirect, from a point near k = (0.25, 0, 0.5) to Γ. The least direct gap is 0.26 eV, at Z. Spin–orbit coupling, which is left out, may narrow or close this gap. In our tests on 266 insulators with bismuth, pooled over methods from PBE and r²SCAN to hybrids and G₀W₀, it took 0.45 eV off the gap in the median, and up to 1.7. Here k is in the reciprocal axes of the conventional cell."]}, "run_times": {"this_calculation": ["RPBE single point, 4 runs (8 atoms): from 5 s (100 k-points, light settings) to 8 s (256 k-points) on 4 vCPUs (AMD EPYC), summing to 27 s.", "RPBE relaxation, 2 runs (8 atoms): 8 s (128 k-points, 7 steps) and 17 s (256 k-points, 5 steps) on 4 vCPUs (AMD EPYC).", "RPBE single point with band energies, 3 runs (8 atoms, 144 k-points): from 5 s (bands at 30 k-points) to 13 s (bands at 105 k-points) on 4 vCPUs (AMD EPYC), summing to 27 s.", "Together these used 5.3 vCPU-minutes."]}}